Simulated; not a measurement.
{"material": "amorphous Sn₅₅Zn₂₁Mg₁₇In₇ oxide", "family": "amorphous oxide semiconductors", "design": {"base": "Sn", "second": "Mg", "second_percent": 17, "third": "Zn", "third_percent": 21, "fourth": "In", "fourth_percent": 7}, "nominal_atomic_percent": {"In": 2.71, "Mg": 6.58, "O": 61.32, "Sn": 21.28, "Zn": 8.12}, "method": "The learned potential PET-MAD-S 1.6 cooled 6 melts of about 100 atoms (starting temperature 3100 to 3900 K) at 67 to 86 K/ps, with its pressure corrected to DFT's, to 45% of their starting temperature, and then to 300 K in a few ps. r²SCAN+rVV10 then relaxed each glass's atoms and volume at 0 K. Springs kept the hot anions from pairing. So fast a quench leaves more disorder than a real glass has, and the composition may really crystallise or unmix. VASP then calculated the cells in r²SCAN+rVV10 at one k-point, without spin. A cell counts as relaxed if no force is over 0.15 eV/Å. A learned potential proposes how the ions follow a strain or a field, and directions in which it slides are pinned. That can leave one cell's modulus a fifth too high. The moduli are Voigt's averages, an upper bound. Neighbours are counted within 1.32 times the cation's usual distance to its three nearest anions, and their means are over the cations. The mean bond length averages each kind of bond's median. The formation energy is from the elements' crystals and molecules, whose runs had their own cutoff and k-meshes, with no correction. The electrons' responses are plain r²SCAN's. ε∞ is from our DFT code, by perturbation theory on a 3×3×3 mesh, with the cells as VASP had relaxed them. The ions' part of κ is VASP's, with Born charges from a finite field at one k-point. The spectrum is VASP's, of independent electrons on a 3×3×3 mesh, with the empty bands raised by HSE06's shift. Tauc's line is fitted where α is 30,000 to 200,000 per cm, and no gap is given where it ends well below the cells' lowest transitions. The index is at 633 nm, from our DFT code's ε∞, with that spectrum's dispersion.", "check_against_measurements": {"summary": "Against measurements on dense films and bulk glasses of oxides and oxynitrides, this method's mean error, and its root-mean-square error in a change, were: density 1% low and 5% (45 cases); Young's modulus 18% low and 21% (29 cases); index 1% high and 3% (34 cases); dielectric constant κ 3% low and 37% (76 cases); Tauc gap 13% low and 23% (31 cases, and 1 with no value). Over amorphous materials of all sorts, they were 1% high and 2% for 50 bond lengths, and 1% high and 13% for 53 coordination numbers. No formation energy or thermal conductivity was compared. Those cases had ε∞ from VASP's finite field at one k-point, so the index and κ with our DFT code's ε∞ haven't been compared with measurements.", "properties": {"density": {"bar": "met", "least_change_taken_as_resolved": "12%"}, "Young's modulus": {"bar": "missed, with an error in a change of 21% (23% among films), against a bar of 11% and 64% for predicting no change", "least_change_taken_as_resolved": "26%"}, "refractive index": {"bar": "missed, with an error in a change of 4.1% among films, against a bar of 3.5% and 19% for predicting no change", "least_change_taken_as_resolved": "7%"}, "dielectric constant κ": {"bar": "missed, with an error in a change of 37% (45% among films), against a bar of 15% and 90% for predicting no change", "least_change_taken_as_resolved": "57%"}, "mean bond length": {"bar": "missed, with an error in a change of 2.7% among films, against a bar of 2% and 22% for predicting no change", "least_change_taken_as_resolved": "4%"}, "mean coordination number": {"bar": "missed, with an error in a change of 13% (15% among films), against a bar of 10% and 69% for predicting no change", "least_change_taken_as_resolved": "17%"}}}, "density_g_per_cm3": {"mean": 5.978, "standard_error": 0.04, "cells": 6}, "youngs_modulus_gpa": {"mean": 121.128, "standard_error": 3.917, "cells": 5}, "refractive_index": {"mean": 2.061, "standard_error": 0.009, "cells": 4}, "static_dielectric_constant": {"mean": 13.884, "standard_error": 0.633, "cells": 4}, "mean_coordination": {"mean": 5.343, "standard_error": 0.029, "cells": 6}, "mean_bond_length_angstrom": {"mean": 2.053, "standard_error": 0.003, "cells": 6}, "formation_energy_ev_per_atom": {"mean": -1.892, "standard_error": 0.005, "cells": 6}, "reuss_lower_bound_on_youngs_modulus_gpa": 115.311, "neighbours": {"In": {"O": {"number": 5.688, "median_distance_angstrom": 2.163}}, "Mg": {"O": {"number": 5.25, "median_distance_angstrom": 2.053}}, "O": {"In": {"number": 0.247, "median_distance_angstrom": 2.163}, "Mg": {"number": 0.569, "median_distance_angstrom": 2.053}, "Sn": {"number": 1.97, "median_distance_angstrom": 2.057}, "Zn": {"number": 0.588, "median_distance_angstrom": 1.995}}, "Sn": {"O": {"number": 5.68, "median_distance_angstrom": 2.057}}, "Zn": {"O": {"number": 4.429, "median_distance_angstrom": 1.995}}}, "notes_on_the_results": {"remarks": ["Cell 1 gave no elastic constants. They came out unstable, which this method's noise can cause.", "HSE06's highest filled and lowest empty levels at Γ, which may be a defect's, lie 2.56, 2.65, 2.02, 2.45 eV apart in the cells. It puts the six levels on each side of the gap 1.16 eV further apart, on average, than r²SCAN does.", "No Tauc gap is given, since the fitted line ends below the cells' lowest transitions.", "The cells' own indices are 2.087, 2.053, 2.046, 2.061, and those cells' mean density is 5.956 g/cm³."]}, "run_times": ["r²SCAN response to a field in our DFT code, 4 runs (98 to 101 atoms): 25 to 34 s each on one H100."]}